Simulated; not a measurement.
{"formula": "In3Ga5O12", "space_group": "Ia-3d", "property": "vacancy", "of": {"defect": "O vacancy", "charge": 0}, "method": {"name": "r²SCAN supercell, relaxed in a fixed cell", "program": "dft", "known_error": "In 25 pure metals the vacancy's energy was 0.3 eV from the measured one on average and up to 1.1 eV off, and O's in twelve oxides 0.8 eV and up to 1.9; no alloy or metallic compound was checked, and of magnetic compounds only two oxides, whose O vacancies were 0.3 and 0.9 eV too high."}, "notes": ["It is in a supercell of 80 atoms that repeats every 10.5 Å.", "In the compound the chemical potential of O is at most its element's, and wherever it is lower, the vacancy costs less by as much.", "Only the neutral defect was calculated, though in a crystal with a gap a charged one may cost less.", "The remaining notes are on the crystal's structure and ground state.", "The gap of an oxide of Zn, Cd, In or tetravalent Sn in r²SCAN is often half the real one."], "values": {"formation_energy_with_its_atom_put_in_its_element_eV": 4.27, "the_same_with_no_atom_moved_eV": 4.87, "element_as": "O₂ molecules", "change_of_net_moment_muB": 0.0}, "structure": {"cell": {"a": 12.109}, "sites": [["In", "24c", 0.125, 0, 0.25], ["Ga", "16a", 0, 0, 0], ["Ga", "24d", 0.375, 0, 0.25], ["O", "96h", 0.0251, 0.0562, 0.6514]], "relaxed_in": "r²SCAN", "starting_structure": "a calculated one from the Alexandria database"}, "ground_state": {"method": "r²SCAN", "program": "dft", "energy_above_hull_meV_per_atom": 44, "magnetic_order": "none"}, "notes_on_the_results": {"notes": ["Relaxing moves the nearest atoms: 2 Ga by up to 0.34 Å inwards.", "The crystal's gap in r²SCAN is 2.40 eV, and the vacancy leaves 2.0 electrons in it, about 1.8 eV above the valence band (from 1.4 to 1.9 eV in this cell).", "A learned potential (PET-OMat) gave DFT its first guess, and found no other low minimum by pushing the atoms around this vacancy. From the undistorted crystal, DFT reached the same energy."]}, "run_times": {"this_property": ["The learned potential PET-OMat, relaxations of a supercell with a vacancy (79 atoms, 1 defect position): 47 s on 16 vCPUs (Intel Xeon).", "r²SCAN relaxation in a fixed cell, 3 runs (2×2×2 k-mesh): from 28 s (80 atoms, 5 steps) to 52 s (79 atoms, 9 steps) on 16 vCPUs (AMD EPYC), summing to 1.9 min.", "r²SCAN single point, 6 runs (79 atoms): from 16 s (2×2×2 k-mesh) to 48 s (3×3×3 k-mesh) on 16 vCPUs (AMD EPYC), summing to 3.3 min.", "r²SCAN single point, 2 runs (80 atoms): 16 s (2×2×2 k-mesh) and 33 s (3×3×3 k-mesh) on 4 vCPUs.", "Together these used 98 vCPU-minutes.", "Its runs, timed or not, include those on the perfect crystal, but not any shared ones behind its element's energy."]}}